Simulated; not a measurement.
{"formula": "Ba4Ru2WO12", "space_group": "R3m", "property": "band gap", "method": {"name": "HSE06, without phonons or spin–orbit coupling", "program": "dft", "known_error": "In our one test on a magnet of a 4d or 5d metal HSE06's gap was about 2 eV wider than the measured one, and in 44 magnetic insulators of 3d metals it missed by 0.7 eV on average."}, "notes": ["Spin–orbit coupling, which is left out, may change this gap.", "Coordinates of k are in the reciprocal axes of the conventional cell.", "The remaining notes are on the crystal's structure and ground state.", "The magnetic orders were compared without spin–orbit coupling, which is strong on Ru, and can change which is lowest.", "r²SCAN can choose the wrong magnetic order, or give one to a crystal that really has none."], "structure": {"cell": {"a": 5.71, "c": 27.923}, "sites": [["Ba", "3a", 0, 0, 0], ["Ba", "3a", 0, 0, 0.1542], ["Ba", "3a", 0, 0, 0.4196], ["Ba", "3a", 0, 0, 0.581], ["Ru", "3a", 0, 0, 0.29], ["Ru", "3a", 0, 0, 0.7086], ["W", "3a", 0, 0, 0.8687], ["O", "9b", 0.1593, 0.8407, 0.7424], ["O", "9b", 0.1617, 0.8383, 0.3289], ["O", "9b", 0.1664, 0.8336, 0.9153], ["O", "9b", 0.1744, 0.8256, 0.5034]], "relaxed_in": "r²SCAN", "starting_structure": "a calculated one from the Open Quantum Materials Database"}, "values": {"band_gap_eV": 1.84, "gap_type": "direct", "valence_top_at": "zone-boundary point k = (0.5, 0, 0.5)", "conduction_bottom_at": "zone-boundary point k = (0.5, 0, 0.5)", "least_direct_gap_eV": 1.84, "band_gap_with_spin_orbit_eV": null}, "ground_state": {"method": "r²SCAN", "program": "dft", "energy_above_hull_meV_per_atom": 0, "band_gap_eV": 0.77, "band_gap_with_spin_orbit_eV": 0.76, "magnetic_order": "ferrimagnetic"}, "notes_on_the_results": {"notes": ["Both edges belong to the spin of the negative moments.", "The conduction bands are as low at the zone-boundary point k = (0, 0.5, 1), to within 0.01 eV.", "HSE06 with spin–orbit coupling isn't set up here for magnets. The change that the coupling makes in r²SCAN would leave a gap of 1.83 eV, but what it does to this partly filled shell there needn't hold in HSE06."]}, "run_times": {"this_property": ["HSE06 single point (19 atoms, 32 k-points, spin-polarised): 43 s on 16 vCPUs (AMD EPYC)."]}}